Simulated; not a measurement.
{"formula": "Li4Ni3Ti3Sn2O16", "space_group": "P1", "property": "Bader charges", "method": {"name": "r²SCAN+U (U = 2.4 eV on Ni and 1.4 eV on Ti), with Bader's analysis of the density", "program": "our DFT code", "known_error": "In our tests on over 100 crystals, our DFT code's and VASP's mean charges of an element differed by 0.01 e in the median, and by about 0.3 e at most, in perchlorates, where our DFT code's match a calculation with all the electrons."}, "notes": ["Sites are numbered by element in the order of the structure's list, and are given only where an element's atoms differ by 0.05 e or more.", "A Bader charge is not an oxidation state: in a salt it's usually smaller, and in an alloy it also counts how the atoms share the space.", "Our own script averages the atoms' charges, and gives any maximum of the density on a bond between two like atoms of a non-metal or metalloid to those atoms.", "The values leave out spin–orbit coupling.", "The remaining notes are on the crystal's structure and ground state.", "In our tests on oxides of divalent Mn or Ni, the gap in r²SCAN with a U was mostly too narrow, by up to 1.8 eV.", "r²SCAN+U can choose the wrong magnetic order, or give one to a crystal that really has none."], "caution": "The crystal's structure or ground state is in some doubt; see the notes after the results.", "values": {"mean_charges_e": {"Li": 0.89, "Ni": 1.41, "Ti": 2.38, "Sn": 2.57, "O": -1.25}, "charges_of_unlike_sites_e": {"Ni1": 1.46, "Ni2": 1.45, "Ni3": 1.31, "O1": -1.13, "O2": -1.32, "O3": -1.32, "O4": -1.2, "O5": -1.16, "O6": -1.2, "O7": -1.27, "O8": -1.29, "O9": -1.29, "O10": -1.32, "O11": -1.27, "O12": -1.28, "O13": -1.24, "O14": -1.31, "O15": -1.28, "O16": -1.17}, "mean_basin_volumes_Å3": {"Li": 3.0, "Ni": 8.1, "Ti": 6.7, "Sn": 10.2, "O": 13.2}}, "structure": {"cell": {"a": 5.855, "b": 5.893, "c": 9.626, "alpha": 89.74, "beta": 89.64, "gamma": 60.19}, "sites": [["Li", "1a", 0, 0, 0], ["Li", "1a", 0.0067, 0.9998, 0.4978], ["Li", "1a", 0.3286, 0.3307, 0.9055], ["Li", "1a", 0.6584, 0.6718, 0.3985], ["Ni", "1a", 0.1647, 0.1696, 0.217], ["Ni", "1a", 0.1626, 0.6615, 0.2206], ["Ni", "1a", 0.3336, 0.8339, 0.7185], ["Ti", "1a", 0.6552, 0.1675, 0.2201], ["Ti", "1a", 0.8149, 0.3442, 0.7217], ["Ti", "1a", 0.8211, 0.8343, 0.7199], ["Sn", "1a", 0.3121, 0.3433, 0.4935], ["Sn", "1a", 0.6525, 0.6723, 0.9997], ["O", "1a", 0.0289, 0.4821, 0.3333], ["O", "1a", 0.1408, 0.177, 0.6046], ["O", "1a", 0.141, 0.6838, 0.602], ["O", "1a", 0.3072, 0.8452, 0.1098], ["O", "1a", 0.3361, 0.3087, 0.1116], ["O", "1a", 0.4617, 0.4978, 0.3379], ["O", "1a", 0.4979, 0.0362, 0.3506], ["O", "1a", 0.5189, 0.5097, 0.8477], ["O", "1a", 0.5245, 0.966, 0.8499], ["O", "1a", 0.6599, 0.1719, 0.6077], ["O", "1a", 0.6801, 0.6598, 0.6086], ["O", "1a", 0.8148, 0.3266, 0.1016], ["O", "1a", 0.8417, 0.8333, 0.111], ["O", "1a", 0.9593, 0.5207, 0.8408], ["O", "1a", 0.9795, 0.0101, 0.8139], ["O", "1a", 0.991, 0.0269, 0.3135]], "relaxed_in": "r²SCAN+U (U = 2.4 eV on Ni and 1.4 eV on Ti)", "starting_structure": "a calculated one from the Materials Project"}, "ground_state": {"method": "r²SCAN+U", "program": "our DFT code", "energy_above_hull_meV_per_atom": 32, "magnetic_order": "ferromagnetic", "kind_of_order_is_decided_in_this_method": false}, "notes_on_the_results": {"notes": ["The remaining notes are on the crystal's structure and ground state.", "The magnetic order is undecided, since the lowest states are too close to rank with confidence."]}, "run_times": {"this_property": ["Our DFT code, r²SCAN+U single point with Bader charges (28 atoms, 168 k-points, spin-polarised): 98 s on 16 vCPUs (AMD EPYC)."]}}